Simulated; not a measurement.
{"formula": "TaNi3Se4", "space_group": "P-43m", "property": "magnetic ground state among collinear orders", "method": {"name": "r²SCAN", "program": "dft", "known_error": "On metals of V to Ni other than oxides and halides in our tests, it told rightly whether a magnet has a net moment or is an antiferromagnet in 82 of 96, made strong magnets' net moments 14% too large on average, and gave moments to 13 of 22 that have no magnetic order. Its competing phases and elements may have used any of our builds. Put on one zero, their energies agreed within 0.13 meV per atom in nine of ten, but about one magnetic run in fifty ended in another state."}, "notes": ["The moments are spins alone, and a site's is that within a sphere whose radius is about 0.4 of its atom's shortest bond.", "The values with spin–orbit coupling rest on a further run, with no atom moved and the spins started along c. All the others leave it out.", "In our tests r²SCAN made most magnetic metals' net moments too large, a few by over half. A weak moment can be several times too large, and even a large one may not be real.", "Without a U, r²SCAN can turn an insulating sulfide or selenide with moments into a metal, as r²SCAN did GaV₄S₈ in our tests, though most such metals had no gap in HSE06 either."], "caution": "Some of these results are doubtful; see the notes after them.", "values": {"magnetic_order": "ferromagnetic", "kind_of_order_is_decided_in_this_method": true, "net_moment_μB_per_formula_unit": 3.0, "magnetisation_T": 0.21, "site_moments_μB": {"Ni": 0.8, "Se": 0.1}, "spin_polarisation_at_fermi_level_percent": -98, "whole_band_gap_of_the_insulating_spin_eV": 1.77, "with_spin_orbit": {"sizes_of_spin_moments_μB": {"Ni": 0.81}, "net_spin_moment_μB_per_formula_unit": 2.99}, "without_it_on_the_same_k_points": {"sizes_of_spin_moments_μB": {"Ni": 0.81}, "net_spin_moment_μB_per_formula_unit": 3.0}, "list_of_orders": [{"order": "parallel spins", "energy_meV_per_magnetic_atom": 0}, {"order": "spins opposed in 1/3 of the Ni–Ni pairs at 3.90 Å", "energy_meV_per_magnetic_atom": 31}, {"order": "spins opposed in half of the Ni–Ni pairs at 3.90 Å (0.6 μB on Ni)", "energy_meV_per_magnetic_atom": 64}, {"order": "no moments", "energy_meV_per_magnetic_atom": 80}]}, "structure": {"cell": {"a": 5.518}, "sites": [["Ni", "3c", 0, 0.5, 0.5], ["Ta", "1b", 0.5, 0.5, 0.5], ["Se", "4e", 0.2444, 0.2444, 0.2444]], "relaxed_in": "r²SCAN", "starting_structure": "a calculated one from the Alexandria database"}, "ground_state": {"method": "r²SCAN", "program": "dft", "energy_above_hull_meV_per_atom": 61}, "notes_on_the_results": {"notes": ["By their coarse meshes of k-points, the list's energies can be several meV off.", "The polarisation is averaged over about 0.1 eV, and is negative since it favours the minority spin.", "This is the lowest state found from six collinear starts. The list's distances and energies, per Ni, are from rougher runs with fewer k-points, on the structure relaxed from parallel spins. With the two compared states relaxed and with the full k-points, the best other state lies 28 meV per Ni higher.", "It is a half-metal, with its gap in the majority spin."]}}